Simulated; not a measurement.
{"series": "A molecule breaks one of a surface atom's bonds (the etchant: HCl; the proton's relay: none; the atom's end groups: (OH)₂; the atom's bonds to the solid: 2; the kind of bond: an end group's)", "what_changes": "the surface and its site", "about": "These values are gathered from the members' own records, and the series may have further members that aren't given here. A pair of members is compared in the methods that have both. The methods disagree on it if two put it in opposite orders, each by more than any stated margin, and it's otherwise too close to tell if one is within that margin. Signs are counted likewise. A percentage is null where the mean size is within the margin. Agreement between methods doesn't show that they're right.", "quantities": [{"quantity": "the barrier from the lowest earlier minimum on the surface to the saddle, in eV", "methods_and_checks": ["Plane-wave PAW DFT on slabs in the DFT code, with no zero-point terms. A learned potential proposed the structures, r²SCAN+rVV10 converged them, and any other method is a single point on those. Where 17 saddles from the same search were set against experiments, mostly for small molecules on silicon and metals, r²SCAN+rVV10's energy from the gas was off by 0.38 eV on average (70% of their mean size), and too low in 16. Against seven measured activation energies of eliminations from silanes, halodisilanes and germanes in the gas, r²SCAN+rVV10 with zero-point terms was off by 0.18 eV on average (8%), and missed our mark on the changes between like reactions (0.28 eV off, or about 100% of their mean size). On those molecules ωB97M-V (7%) and CCSD(T) (5%) met our marks. The highest step of one atom's removal didn't predict the measured activation energies of eight whole etches of Si and SiO₂, and missed our mark. Three of those, all by halogens or their atoms, had a stage for which no path to a stable product was found, and the other five were off by 0.8 eV on average (about 80%). RPBE has no dispersion term, so can put a state that dispersion binds, as it does a large adsorbed molecule, far too high. The methods' agreement is therefore also counted without it. A value “on a cluster” is a hybrid's on the slab, corrected to the named method on a cluster that is cut from it, and so isn't independent of that hybrid's."], "members": [{"member": "amorphous SiO₂ with 4.1 OH per nm²; site 2; (*O)₂Si(OH)₂; bond to OH", "note": "Its own record lists a doubt.", "r²SCAN+rVV10": 1.04, "CCSD(T) on a cluster": 1.07, "HSE06-D3(BJ)": 1.11, "rev-vdW-DF2": 1.12, "RPBE": 1.31, "ωB97M-V": 0.97}, {"member": "α-quartz SiO₂(0001) with 9.7 geminal silanols per nm²; site 1; (*O)₂Si(OH)₂; bond to OH", "note": "Its own record lists a doubt. Its saddle is very loose, or another motion's.", "r²SCAN+rVV10": 1.01, "CCSD(T) on a cluster": 1.09, "HSE06-D3(BJ)": 1.04, "rev-vdW-DF2": 1.08, "RPBE": 1.3, "ωB97M-V": 0.97}], "agreement": {"margin": 0.03, "all methods but CCSD(T) on a cluster and RPBE": {"on_each_member's_sign": {"agree": 2, "disagree": 0}, "on_each_pair's_order": {"agree": 0, "disagree": 0, "too_close_to_tell": 1}}, "all methods": {"on_each_member's_sign": {"agree": 2, "disagree": 0}, "on_each_pair's_order": {"agree": 0, "disagree": 0, "too_close_to_tell": 1}}, "HSE06-D3(BJ) against r²SCAN+rVV10": {"on_each_member's_sign": {"agree": 2, "disagree": 0}, "on_each_pair's_order": {"agree": 0, "disagree": 0, "too_close_to_tell": 1}, "mean_difference": 0.05, "mean_absolute_difference_as_percent_of_the_mean_size": 4.9, "mean_absolute_difference_in_changes_between_members_as_percent_of_their_mean_size": 133.3}, "rev-vdW-DF2 against r²SCAN+rVV10": {"on_each_member's_sign": {"agree": 2, "disagree": 0}, "on_each_pair's_order": {"agree": 0, "disagree": 0, "too_close_to_tell": 1}, "mean_difference": 0.075, "mean_absolute_difference_as_percent_of_the_mean_size": 7.3, "mean_absolute_difference_in_changes_between_members_as_percent_of_their_mean_size": 33.3}, "ωB97M-V against r²SCAN+rVV10": {"on_each_member's_sign": {"agree": 2, "disagree": 0}, "on_each_pair's_order": {"agree": 0, "disagree": 0, "too_close_to_tell": 1}, "mean_difference": -0.055, "mean_absolute_difference_as_percent_of_the_mean_size": 5.4, "mean_absolute_difference_in_changes_between_members_as_percent_of_their_mean_size": 100.0}, "CCSD(T) on a cluster against r²SCAN+rVV10": {"on_each_member's_sign": {"agree": 2, "disagree": 0}, "on_each_pair's_order": {"agree": 0, "disagree": 0, "too_close_to_tell": 1}, "mean_difference": 0.055, "mean_absolute_difference_as_percent_of_the_mean_size": 5.4, "mean_absolute_difference_in_changes_between_members_as_percent_of_their_mean_size": 166.7}, "RPBE against r²SCAN+rVV10": {"on_each_member's_sign": {"agree": 2, "disagree": 0}, "on_each_pair's_order": {"agree": 0, "disagree": 0, "too_close_to_tell": 1}, "mean_difference": 0.28, "mean_absolute_difference_as_percent_of_the_mean_size": 27.3, "mean_absolute_difference_in_changes_between_members_as_percent_of_their_mean_size": 66.7}}}, {"quantity": "the largest rise on the whole way from the reactants to the products, any desorption included, in eV", "methods_and_checks": ["Plane-wave PAW DFT on slabs in the DFT code, with no zero-point terms. A learned potential proposed the structures, r²SCAN+rVV10 converged them, and any other method is a single point on those. Where 17 saddles from the same search were set against experiments, mostly for small molecules on silicon and metals, r²SCAN+rVV10's energy from the gas was off by 0.38 eV on average (70% of their mean size), and too low in 16. Against seven measured activation energies of eliminations from silanes, halodisilanes and germanes in the gas, r²SCAN+rVV10 with zero-point terms was off by 0.18 eV on average (8%), and missed our mark on the changes between like reactions (0.28 eV off, or about 100% of their mean size). On those molecules ωB97M-V (7%) and CCSD(T) (5%) met our marks. The highest step of one atom's removal didn't predict the measured activation energies of eight whole etches of Si and SiO₂, and missed our mark. Three of those, all by halogens or their atoms, had a stage for which no path to a stable product was found, and the other five were off by 0.8 eV on average (about 80%). RPBE has no dispersion term, so can put a state that dispersion binds, as it does a large adsorbed molecule, far too high. The methods' agreement is therefore also counted without it. A value “on a cluster” is a hybrid's on the slab, corrected to the named method on a cluster that is cut from it, and so isn't independent of that hybrid's."], "members": [{"member": "amorphous SiO₂ with 4.1 OH per nm²; site 2; (*O)₂Si(OH)₂; bond to OH", "note": "Its own record lists a doubt.", "r²SCAN+rVV10": 1.04, "CCSD(T) on a cluster": 1.07, "HSE06-D3(BJ)": 1.11, "rev-vdW-DF2": 1.12, "RPBE": 1.31, "ωB97M-V": 0.97}, {"member": "α-quartz SiO₂(0001) with 9.7 geminal silanols per nm²; site 1; (*O)₂Si(OH)₂; bond to OH", "note": "Its own record lists a doubt. Its saddle is very loose, or another motion's.", "r²SCAN+rVV10": 1.01, "CCSD(T) on a cluster": 1.09, "HSE06-D3(BJ)": 1.04, "rev-vdW-DF2": 1.08, "RPBE": 1.3, "ωB97M-V": 0.97}], "agreement": {"margin": 0.03, "all methods but CCSD(T) on a cluster and RPBE": {"on_each_member's_sign": {"agree": 2, "disagree": 0}, "on_each_pair's_order": {"agree": 0, "disagree": 0, "too_close_to_tell": 1}}, "all methods": {"on_each_member's_sign": {"agree": 2, "disagree": 0}, "on_each_pair's_order": {"agree": 0, "disagree": 0, "too_close_to_tell": 1}}, "HSE06-D3(BJ) against r²SCAN+rVV10": {"on_each_member's_sign": {"agree": 2, "disagree": 0}, "on_each_pair's_order": {"agree": 0, "disagree": 0, "too_close_to_tell": 1}, "mean_difference": 0.05, "mean_absolute_difference_as_percent_of_the_mean_size": 4.9, "mean_absolute_difference_in_changes_between_members_as_percent_of_their_mean_size": 133.3}, "rev-vdW-DF2 against r²SCAN+rVV10": {"on_each_member's_sign": {"agree": 2, "disagree": 0}, "on_each_pair's_order": {"agree": 0, "disagree": 0, "too_close_to_tell": 1}, "mean_difference": 0.075, "mean_absolute_difference_as_percent_of_the_mean_size": 7.3, "mean_absolute_difference_in_changes_between_members_as_percent_of_their_mean_size": 33.3}, "ωB97M-V against r²SCAN+rVV10": {"on_each_member's_sign": {"agree": 2, "disagree": 0}, "on_each_pair's_order": {"agree": 0, "disagree": 0, "too_close_to_tell": 1}, "mean_difference": -0.055, "mean_absolute_difference_as_percent_of_the_mean_size": 5.4, "mean_absolute_difference_in_changes_between_members_as_percent_of_their_mean_size": 100.0}, "CCSD(T) on a cluster against r²SCAN+rVV10": {"on_each_member's_sign": {"agree": 2, "disagree": 0}, "on_each_pair's_order": {"agree": 0, "disagree": 0, "too_close_to_tell": 1}, "mean_difference": 0.055, "mean_absolute_difference_as_percent_of_the_mean_size": 5.4, "mean_absolute_difference_in_changes_between_members_as_percent_of_their_mean_size": 166.7}, "RPBE against r²SCAN+rVV10": {"on_each_member's_sign": {"agree": 2, "disagree": 0}, "on_each_pair's_order": {"agree": 0, "disagree": 0, "too_close_to_tell": 1}, "mean_difference": 0.28, "mean_absolute_difference_as_percent_of_the_mean_size": 27.3, "mean_absolute_difference_in_changes_between_members_as_percent_of_their_mean_size": 66.7}}}, {"quantity": "the saddle's energy from the gas, in eV", "methods_and_checks": ["Plane-wave PAW DFT on slabs in the DFT code, with no zero-point terms. A learned potential proposed the structures, r²SCAN+rVV10 converged them, and any other method is a single point on those. Where 17 saddles from the same search were set against experiments, mostly for small molecules on silicon and metals, r²SCAN+rVV10's energy from the gas was off by 0.38 eV on average (70% of their mean size), and too low in 16. Against seven measured activation energies of eliminations from silanes, halodisilanes and germanes in the gas, r²SCAN+rVV10 with zero-point terms was off by 0.18 eV on average (8%), and missed our mark on the changes between like reactions (0.28 eV off, or about 100% of their mean size). On those molecules ωB97M-V (7%) and CCSD(T) (5%) met our marks. The highest step of one atom's removal didn't predict the measured activation energies of eight whole etches of Si and SiO₂, and missed our mark. Three of those, all by halogens or their atoms, had a stage for which no path to a stable product was found, and the other five were off by 0.8 eV on average (about 80%). RPBE has no dispersion term, so can put a state that dispersion binds, as it does a large adsorbed molecule, far too high. The methods' agreement is therefore also counted without it. A value “on a cluster” is a hybrid's on the slab, corrected to the named method on a cluster that is cut from it, and so isn't independent of that hybrid's."], "members": [{"member": "amorphous SiO₂ with 4.1 OH per nm²; site 2; (*O)₂Si(OH)₂; bond to OH", "note": "Its own record lists a doubt.", "r²SCAN+rVV10": 0.51, "CCSD(T) on a cluster": 0.64, "HSE06-D3(BJ)": 0.56, "rev-vdW-DF2": 0.61, "RPBE": 1.16, "ωB97M-V": 0.53}, {"member": "α-quartz SiO₂(0001) with 9.7 geminal silanols per nm²; site 1; (*O)₂Si(OH)₂; bond to OH", "note": "Its own record lists a doubt. Its saddle is very loose, or another motion's.", "r²SCAN+rVV10": 0.7, "CCSD(T) on a cluster": 0.91, "HSE06-D3(BJ)": 0.71, "rev-vdW-DF2": 0.78, "RPBE": 1.28, "ωB97M-V": 0.78}], "agreement": {"margin": 0.03, "all methods but CCSD(T) on a cluster and RPBE": {"on_each_member's_sign": {"agree": 2, "disagree": 0}, "on_each_pair's_order": {"agree": 1, "disagree": 0}}, "all methods": {"on_each_member's_sign": {"agree": 2, "disagree": 0}, "on_each_pair's_order": {"agree": 1, "disagree": 0}}, "HSE06-D3(BJ) against r²SCAN+rVV10": {"on_each_member's_sign": {"agree": 2, "disagree": 0}, "on_each_pair's_order": {"agree": 1, "disagree": 0}, "mean_difference": 0.03, "mean_absolute_difference_as_percent_of_the_mean_size": 5.0, "mean_absolute_difference_in_changes_between_members_as_percent_of_their_mean_size": 21.1}, "rev-vdW-DF2 against r²SCAN+rVV10": {"on_each_member's_sign": {"agree": 2, "disagree": 0}, "on_each_pair's_order": {"agree": 1, "disagree": 0}, "mean_difference": 0.09, "mean_absolute_difference_as_percent_of_the_mean_size": 14.9, "mean_absolute_difference_in_changes_between_members_as_percent_of_their_mean_size": 10.5}, "ωB97M-V against r²SCAN+rVV10": {"on_each_member's_sign": {"agree": 2, "disagree": 0}, "on_each_pair's_order": {"agree": 1, "disagree": 0}, "mean_difference": 0.05, "mean_absolute_difference_as_percent_of_the_mean_size": 8.3, "mean_absolute_difference_in_changes_between_members_as_percent_of_their_mean_size": 31.6}, "CCSD(T) on a cluster against r²SCAN+rVV10": {"on_each_member's_sign": {"agree": 2, "disagree": 0}, "on_each_pair's_order": {"agree": 1, "disagree": 0}, "mean_difference": 0.17, "mean_absolute_difference_as_percent_of_the_mean_size": 28.1, "mean_absolute_difference_in_changes_between_members_as_percent_of_their_mean_size": 42.1}, "RPBE against r²SCAN+rVV10": {"on_each_member's_sign": {"agree": 2, "disagree": 0}, "on_each_pair's_order": {"agree": 1, "disagree": 0}, "mean_difference": 0.615, "mean_absolute_difference_as_percent_of_the_mean_size": 101.7, "mean_absolute_difference_in_changes_between_members_as_percent_of_their_mean_size": 36.8}}}, {"quantity": "the adsorption energy, in eV", "methods_and_checks": ["Plane-wave PAW DFT on slabs in the DFT code, with no zero-point terms. A learned potential proposed the structures, r²SCAN+rVV10 converged them, and any other method is a single point on those. Where 17 saddles from the same search were set against experiments, mostly for small molecules on silicon and metals, r²SCAN+rVV10's energy from the gas was off by 0.38 eV on average (70% of their mean size), and too low in 16. Against seven measured activation energies of eliminations from silanes, halodisilanes and germanes in the gas, r²SCAN+rVV10 with zero-point terms was off by 0.18 eV on average (8%), and missed our mark on the changes between like reactions (0.28 eV off, or about 100% of their mean size). On those molecules ωB97M-V (7%) and CCSD(T) (5%) met our marks. The highest step of one atom's removal didn't predict the measured activation energies of eight whole etches of Si and SiO₂, and missed our mark. Three of those, all by halogens or their atoms, had a stage for which no path to a stable product was found, and the other five were off by 0.8 eV on average (about 80%). RPBE has no dispersion term, so can put a state that dispersion binds, as it does a large adsorbed molecule, far too high. The methods' agreement is therefore also counted without it. A value “on a cluster” is a hybrid's on the slab, corrected to the named method on a cluster that is cut from it, and so isn't independent of that hybrid's."], "members": [{"member": "amorphous SiO₂ with 4.1 OH per nm²; site 2; (*O)₂Si(OH)₂; bond to OH", "note": "Its own record lists a doubt.", "r²SCAN+rVV10": -0.53, "CCSD(T) on a cluster": -0.43, "HSE06-D3(BJ)": -0.55, "rev-vdW-DF2": -0.51, "RPBE": -0.15, "ωB97M-V": -0.44}, {"member": "α-quartz SiO₂(0001) with 9.7 geminal silanols per nm²; site 1; (*O)₂Si(OH)₂; bond to OH", "note": "Its own record lists a doubt.", "r²SCAN+rVV10": -0.31, "CCSD(T) on a cluster": -0.18, "HSE06-D3(BJ)": -0.33, "rev-vdW-DF2": -0.29, "RPBE": -0.02, "ωB97M-V": -0.19}], "agreement": {"margin": 0.03, "all methods but CCSD(T) on a cluster and RPBE": {"on_each_member's_sign": {"agree": 2, "disagree": 0}, "on_each_pair's_order": {"agree": 1, "disagree": 0}}, "all methods": {"on_each_member's_sign": {"agree": 1, "disagree": 0, "too_close_to_tell": 1}, "on_each_pair's_order": {"agree": 1, "disagree": 0}}, "HSE06-D3(BJ) against r²SCAN+rVV10": {"on_each_member's_sign": {"agree": 2, "disagree": 0}, "on_each_pair's_order": {"agree": 1, "disagree": 0}, "mean_difference": -0.02, "mean_absolute_difference_as_percent_of_the_mean_size": 4.8, "mean_absolute_difference_in_changes_between_members_as_percent_of_their_mean_size": 0.0}, "rev-vdW-DF2 against r²SCAN+rVV10": {"on_each_member's_sign": {"agree": 2, "disagree": 0}, "on_each_pair's_order": {"agree": 1, "disagree": 0}, "mean_difference": 0.02, "mean_absolute_difference_as_percent_of_the_mean_size": 4.8, "mean_absolute_difference_in_changes_between_members_as_percent_of_their_mean_size": 0.0}, "ωB97M-V against r²SCAN+rVV10": {"on_each_member's_sign": {"agree": 2, "disagree": 0}, "on_each_pair's_order": {"agree": 1, "disagree": 0}, "mean_difference": 0.105, "mean_absolute_difference_as_percent_of_the_mean_size": 25.0, "mean_absolute_difference_in_changes_between_members_as_percent_of_their_mean_size": 13.6}, "CCSD(T) on a cluster against r²SCAN+rVV10": {"on_each_member's_sign": {"agree": 2, "disagree": 0}, "on_each_pair's_order": {"agree": 1, "disagree": 0}, "mean_difference": 0.115, "mean_absolute_difference_as_percent_of_the_mean_size": 27.4, "mean_absolute_difference_in_changes_between_members_as_percent_of_their_mean_size": 13.6}, "RPBE against r²SCAN+rVV10": {"on_each_member's_sign": {"agree": 1, "disagree": 0, "too_close_to_tell": 1}, "on_each_pair's_order": {"agree": 1, "disagree": 0}, "mean_difference": 0.335, "mean_absolute_difference_as_percent_of_the_mean_size": 79.8, "mean_absolute_difference_in_changes_between_members_as_percent_of_their_mean_size": 40.9}}}, {"quantity": "the reaction energy, in eV", "methods_and_checks": ["Plane-wave PAW DFT on slabs in the DFT code, with no zero-point terms. A learned potential proposed the structures, r²SCAN+rVV10 converged them, and any other method is a single point on those. Where 17 saddles from the same search were set against experiments, mostly for small molecules on silicon and metals, r²SCAN+rVV10's energy from the gas was off by 0.38 eV on average (70% of their mean size), and too low in 16. Against seven measured activation energies of eliminations from silanes, halodisilanes and germanes in the gas, r²SCAN+rVV10 with zero-point terms was off by 0.18 eV on average (8%), and missed our mark on the changes between like reactions (0.28 eV off, or about 100% of their mean size). On those molecules ωB97M-V (7%) and CCSD(T) (5%) met our marks. The highest step of one atom's removal didn't predict the measured activation energies of eight whole etches of Si and SiO₂, and missed our mark. Three of those, all by halogens or their atoms, had a stage for which no path to a stable product was found, and the other five were off by 0.8 eV on average (about 80%). RPBE has no dispersion term, so can put a state that dispersion binds, as it does a large adsorbed molecule, far too high. The methods' agreement is therefore also counted without it. A value “on a cluster” is a hybrid's on the slab, corrected to the named method on a cluster that is cut from it, and so isn't independent of that hybrid's."], "members": [{"member": "amorphous SiO₂ with 4.1 OH per nm²; site 2; (*O)₂Si(OH)₂; bond to OH", "note": "Its own record lists a doubt.", "r²SCAN+rVV10": 0.34, "CCSD(T) on a cluster": 0.36, "HSE06-D3(BJ)": 0.3, "rev-vdW-DF2": 0.34, "RPBE": 0.34, "ωB97M-V": 0.32}, {"member": "α-quartz SiO₂(0001) with 9.7 geminal silanols per nm²; site 1; (*O)₂Si(OH)₂; bond to OH", "note": "Its own record lists a doubt.", "r²SCAN+rVV10": 0.48, "CCSD(T) on a cluster": 0.52, "HSE06-D3(BJ)": 0.41, "rev-vdW-DF2": 0.48, "RPBE": 0.48, "ωB97M-V": 0.48}], "agreement": {"margin": 0.03, "all methods but CCSD(T) on a cluster and RPBE": {"on_each_member's_sign": {"agree": 2, "disagree": 0}, "on_each_pair's_order": {"agree": 1, "disagree": 0}}, "all methods": {"on_each_member's_sign": {"agree": 2, "disagree": 0}, "on_each_pair's_order": {"agree": 1, "disagree": 0}}, "HSE06-D3(BJ) against r²SCAN+rVV10": {"on_each_member's_sign": {"agree": 2, "disagree": 0}, "on_each_pair's_order": {"agree": 1, "disagree": 0}, "mean_difference": -0.055, "mean_absolute_difference_as_percent_of_the_mean_size": 13.4, "mean_absolute_difference_in_changes_between_members_as_percent_of_their_mean_size": 21.4}, "rev-vdW-DF2 against r²SCAN+rVV10": {"on_each_member's_sign": {"agree": 2, "disagree": 0}, "on_each_pair's_order": {"agree": 1, "disagree": 0}, "mean_difference": 0.0, "mean_absolute_difference_as_percent_of_the_mean_size": 0.0, "mean_absolute_difference_in_changes_between_members_as_percent_of_their_mean_size": 0.0}, "ωB97M-V against r²SCAN+rVV10": {"on_each_member's_sign": {"agree": 2, "disagree": 0}, "on_each_pair's_order": {"agree": 1, "disagree": 0}, "mean_difference": -0.01, "mean_absolute_difference_as_percent_of_the_mean_size": 2.4, "mean_absolute_difference_in_changes_between_members_as_percent_of_their_mean_size": 14.3}, "CCSD(T) on a cluster against r²SCAN+rVV10": {"on_each_member's_sign": {"agree": 2, "disagree": 0}, "on_each_pair's_order": {"agree": 1, "disagree": 0}, "mean_difference": 0.03, "mean_absolute_difference_as_percent_of_the_mean_size": 7.3, "mean_absolute_difference_in_changes_between_members_as_percent_of_their_mean_size": 14.3}, "RPBE against r²SCAN+rVV10": {"on_each_member's_sign": {"agree": 2, "disagree": 0}, "on_each_pair's_order": {"agree": 1, "disagree": 0}, "mean_difference": 0.0, "mean_absolute_difference_as_percent_of_the_mean_size": 0.0, "mean_absolute_difference_in_changes_between_members_as_percent_of_their_mean_size": 0.0}}}]}